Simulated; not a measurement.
{"formula": "PdAu3I8", "space_group": "C2/m", "property": "plasma frequency and Fermi velocity", "method": {"name": "r²SCAN+rVV10", "program": "The DFT code and BoltzTraP2 26.3.1", "known_error": "In our tests on 28 metals, its plasma frequencies missed the measured ones by 13% in the median and were mostly too high, most of all in the magnets Fe and FeSn, at 1.7 and 2.6 times the measured."}, "notes": ["BoltzTraP2 interpolated the bands from 390 irreducible k-points. The sums over the Fermi surface are at 300 K, without spin–orbit coupling. The plasma frequency is Drude's, unscreened. All electrons are taken to have one mean free path λ, which isn't calculated. Correlations that make electrons heavier are left out."], "caution": "Some of these results are doubtful; see the notes after them.", "values": {"plasma_frequency_eV": 2.73, "rms_fermi_velocity_1e5_m_per_s": 4.51, "resistivity_times_mean_free_path_1e-16_ohm_m2": 31.3, "lowest_plasma_frequency_eV": 0.2, "highest_plasma_frequency_eV": 3.54, "resistivity_times_mean_free_path_along_best_axis_1e-16_ohm_m2": 19.0, "resistivity_times_mean_free_path_along_worst_axis_1e-16_ohm_m2": null}, "structure": {"cell": {"a": 15.789, "b": 7.869, "c": 7.51, "beta": 117.62}, "sites": [["Pd", "2a", 0, 0, 0], ["Au", "2b", 0, 0.5, 0], ["Au", "4f", 0.25, 0.25, 0.5], ["I", "4i", 0.2435, 0, 0.7461], ["I", "4i", 0.2646, 0, 0.2632], ["I", "8j", -0.0093, 0.2375, 0.2337]], "relaxed_in": "r²SCAN+rVV10", "starting_structure": "a calculated one from the Alexandria database"}, "ground_state": {"method": "r²SCAN+rVV10", "program": "dft", "energy_above_hull_meV_per_atom": 30, "magnetic_order": "none"}, "notes_on_the_results": {"notes": ["The plasma frequency is 3.54 eV along c, 3.12 along b and 0.20 normal to the bc plane, with a root mean square of 2.73. On their own k-mesh, these sums have 0.48 states per eV and atom at the Fermi level.", "The resistivity times λ is 19.0 × 10⁻¹⁶ Ω m² along c, 23.3 along b and 4000 normal to the bc plane, with a harmonic mean of 31.3. A product of over 999 isn't given as a value, since it is only rough, and the k-mesh's noise can make it far too low.", "A plasma frequency under 0.2 eV may be mostly the k-mesh's noise.", "The remaining notes are on the crystal's structure and ground state.", "In our runs, under 1% of the halogen-rich crystals that began from a measured structure were metals without moments. So the real crystal may distort, split its valences or take moments, and have a gap, though HSE06 seldom opened one in such a metal's own structure."]}, "run_times": {"this_property": ["r²SCAN+rVV10 single point with band energies, 5 runs (12 atoms, 135 k-points): from 21 s (bands at 390 k-points) to 2.0 min (bands at 320 k-points) on 16 vCPUs, summing to 4.5 min.", "BoltzTraP2, band interpolation and Boltzmann transport, 3 runs (12 atoms, 4 bands): from 2 s (55 irreducible k-points) to 3 s (390 irreducible k-points) on 4 vCPUs (AMD EPYC), summing to 7 s.", "Together these used 73 vCPU-minutes."]}}